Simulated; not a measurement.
{"subject": "A step of wet etching: the Si–Si bond of Si(SiH₃)(OH)₂–SiH₃, attacked in water by Cl₂, as an oxidant, with 3 further water molecules", "context": "The cluster is a free molecule that stands for one site of silicon, with no lattice to hold it. The etchant is met in HCl with an oxidant. Clusters and etchants are crossed systematically, so this needn't be a workable etch, and one step's rate isn't a film's etch rate.", "cluster_smiles": "O[Si:1](O)([SiH3])[SiH3:2]", "etchant_smiles": "[Cl:3][Cl:4]", "numbered_atoms": "1 is the centre, 2 leaves it, and 3 or an atom like it attacks, and parts from 4. Protons on N, O, S and halogens are free to move, so the names are of the starting forms.", "total_charge": 0, "method": {"search": "A learned potential (OrbMol-v2), with a correction for the solvent that we fitted to DFT, searched at random for the complexes, intermediates and saddles, with protons passing directly or by way of the other molecules. It kept only paths on which the named etchant breaks the named bond, though a water may bind the centre too, and which leave the cluster's other bonds whole. So an attack by another of the molecules, on another bond or on a capping group may be faster. Most of that search ran on a quicker network that we taught to copy the potential, which then refined the lowest. All structures are closed shells, so no path by way of radicals, or of the solid's own electrons and holes, was searched.", "structures_and_vibrations": "B3LYP-D4 in PySCF, in a C-PCM continuum of water with SMD's radii (but at least 2 Å for metals), then converged the lowest candidates, followed each saddle downhill to both its ends by relaxations in short steps, and gave the vibrations, by differences of its forces. Its basis is def2-SVP on H to F, and def2-TZVP on heavier atoms without the main groups' f functions, with diffuse functions on N, chalcogens and halogens. Every structure, vibration and energy here is from DFT or beyond. ", "energies": "Final energies are single points by PySCF, in the def2-TZVPD basis with density fitting, in SMD's continuum of water at 25 °C, with SMD18's radii for Br and I and at least 2 Å for each metal. Elements past Kr have def2's scalar-relativistic core potentials, and there is no other relativity, no spin–orbit coupling and no counterpoise correction. The second continuum is C-PCM, with 1.2 times the van der Waals radii (1.32 Å for H, and at least 2.4 Å for metals) and no surface tensions. The values in a vacuum are on the same structures. There most ions with two or more negative charges don't bind their last electrons, which only the basis holds in. CCSD(T) is a composite estimate of its basis limit in a vacuum, with ωB97M-V's solvation energy added: Hartree–Fock in quadruple zeta, MP2's correlation extrapolated from triple and quadruple zeta (both by PySCF), and Psi4's DLPNO-CCSD(T) less its local MP2 in triple zeta, with its normal cut-offs, but for a tight one on pairs and looser ones on triples. The bases are jun-cc-pV(n+d)Z for H, B to F and Al to Cl, cc-pwCVnZ for the d block, and aug-cc-pwCVnZ less its highest diffuse shell for the heavier p block, with core potentials from Cu on. The d block's outer cores and the heavier p block's d shells are correlated, and other cores are frozen. On 14 small reactions of ours, the local approximation was 0.014 eV (0.6% of their mean size) from canonical CCSD(T) on average, and at most 0.04 eV (3%), and bound every complex a little too weakly.", "charges_and_bond_orders": "Charges, Wiberg's bond orders (both in intrinsic atomic orbitals) and frontier levels are ωB97M-V's in SMD. Atoms are numbered by their lines in that point's own structure, and angles are in degrees.", "free_energies": "A free energy adds to each method's energy the zero-point and thermal terms of a rigid rotor and harmonic oscillator, with Grimme's free-rotor entropy for soft modes, at 1 mol/L. Each state is the lowest arrangement that was found for it, with no symmetry number or entropy of conformers, so values are for one bond. Changes of conformer and of hydrogen bonds, the moves of protons away from an intermediate's centre or within the reactants' and products' complexes, and a metal's uptake of water are all taken to be fast.", "barriers_and_rates": "The barrier is the largest rise in free energy along the path, from the separate reactants, their complex, or any intermediate that is reached before that rise's top. B3LYP-D4, with estimated thermal terms, judges which minima off the path are so reached. But where such a minimum seemed deep enough to raise the barrier, and its way in lay within about 30 kJ/mol of that top, ωB97M-V at 25 °C settles it for all methods. Every method's barrier is along the path that is lowest by ωB97M-V, which needn't be its own lowest. Rates are Eyring's, with no tunnelling or recrossing. The continuum is that of pure water at 25 °C at every temperature, which is a rough stand-in for a hot or concentrated bath, and its own entropy is counted in the energy. Bringing molecules together costs a gas's entropy here, so a barrier from the separate reactants probably grows too fast with temperature, by roughly 15 kJ/mol in 100 K, and these rates give no reliable activation energy."}, "known_errors": "These calculations missed their check against measurements, in every method. On 31 measured rates of molecules in water, ωB97M-V's barriers are 13 kJ/mol (17%) off on average, which is over a hundredfold in rate. It orders 49 of 53 clearly different pairs of molecules' rates rightly, but its differences are about as far off as the measured ones are large. Against 19 etch rates of Si, Ge and their compounds, each taken as one site's barrier, it's 27 kJ/mol (30%) off, and orders only 16 of 21 clear pairs rightly, so it doesn't predict selectivities. Its 22 activation energies are 30 kJ/mol (51%) too low on average. No molecule tested an oxidation, fluoride's attack on Si, or any bond of Si or Ge but Si–O, and nothing tested HfO₂, ZrO₂, a low-k film or any III–V compound but AlN. For Si–Si and Si–H bonds, ωB97M-V's barriers are 4 kJ/mol (5%) off on average against five etch rates of silicon, in baths with no oxidant. The products' complex is the lowest oxidised form that was found, which may lie further steps beyond the last saddle. In our own tests, three new searches in place of the one, with an earlier and less thorough way of following them up, moved 102 barriers by 4 kJ/mol (6%) on average, 13 of them by over 10, and by at most 26. Converging and vibrating the structures again in a triple-zeta basis on every atom moved 21 smaller cases' barriers by 1.2 kJ/mol (1.4%) on average, and by at most 4. The forces leave out the grid's response. Adding it, on a finer grid, moved 34 structures' free energies by 0.3 kJ/mol on average (0.4% of a typical barrier), and by at most 3.", "separate_reactants": {"about": "The zero of every level is the cluster alone at 1 mol/L, and the etchant together with its waters at 1 mol/L, each in the continuum.", "cluster": {"centre": "Si2", "centre's_charge": 1.08, "centre's_neighbours": [{"atoms": "Si2–Si5", "group": "SiH₃, which leaves", "length_ang": 2.353, "bond_order": 0.93, "charge": 0.33}, {"atoms": "Si2–O1", "group": "OH", "length_ang": 1.664, "bond_order": 0.75, "charge": -0.91, "hydrogen_bonds_accepted": 0, "angle_from_the_leaving_atom": 111}, {"atoms": "Si2–O3", "group": "OH", "length_ang": 1.664, "bond_order": 0.75, "charge": -0.91, "hydrogen_bonds_accepted": 0, "angle_from_the_leaving_atom": 104}, {"atoms": "Si2–Si4", "group": "SiH₃", "length_ang": 2.353, "bond_order": 0.93, "charge": 0.33, "angle_from_the_leaving_atom": 115}], "highest_filled_eV": -9.265, "lowest_empty_eV": 0.773}, "etchant_with_its_waters": {"molecules": "Cl₂ + 3 H₂O", "highest_filled_eV": -10.722, "imaginary_modes_counted_as_real_per_cm": ["30i"]}}, "mechanism": "oxidation in one step", "lowest_path_found": [{"point": "the reactants' complex", "molecules": "Si₃H₈O₂ + Cl₂ + 3 H₂O", "free_energy_at_25_C_kJ_per_mol": {"ωB97M-V": 14.4, "PBE0-D3(BJ)": 11.4, "r²SCAN-D4": 14.3, "LC-ωPBE-D3(BJ)": 13.0, "CCSD(T)": 14.7, "ωB97M-V in C-PCM": 16.0}, "energy_without_thermal_terms_by_ωB97M-V_kJ_per_mol": -45.5, "centre": "Si2", "centre's_charge": 1.06, "centre's_neighbours": [{"atoms": "Si2–Si5", "group": "SiH₃, which leaves", "length_ang": 2.365, "bond_order": 0.91, "charge": 0.29}, {"atoms": "Si2–O1", "group": "OH", "length_ang": 1.65, "bond_order": 0.79, "charge": -0.93, "hydrogen_bonds_accepted": 0, "angle_from_the_leaving_atom": 110}, {"atoms": "Si2–O3", "group": "OH", "length_ang": 1.666, "bond_order": 0.73, "charge": -0.91, "hydrogen_bonds_accepted": 0, "angle_from_the_leaving_atom": 109}, {"atoms": "Si2–Si4", "group": "SiH₃", "length_ang": 2.351, "bond_order": 0.95, "charge": 0.35, "angle_from_the_leaving_atom": 113}], "imaginary_modes_counted_as_real_per_cm": ["5i"]}, {"point": "saddle 1", "what": "Between the two ends of its descents, Si2–Cl7 forms, Si5–Cl7 forms, Si2–Si5 breaks and Cl6–Cl7 breaks.", "unstable_mode_per_cm": "206i", "that_mode_mostly_changes": ["Si5–Cl7", "Cl6–Cl7", "Si2–Si5", "Si2–Cl7"], "free_energy_at_25_C_kJ_per_mol": {"ωB97M-V": 68.9, "PBE0-D3(BJ)": 48.0, "r²SCAN-D4": 36.6, "LC-ωPBE-D3(BJ)": 79.5, "CCSD(T)": 70.3, "ωB97M-V in C-PCM": 72.0}, "energy_without_thermal_terms_by_ωB97M-V_kJ_per_mol": 7.2, "centre": "Si2", "centre's_charge": 1.13, "centre's_neighbours": [{"atoms": "Si2–Si5", "group": "SiH₃(Cl), which leaves", "length_ang": 2.53, "bond_order": 0.7, "charge": 0.28}, {"atoms": "Si2–O1", "group": "OH", "length_ang": 1.637, "bond_order": 0.78, "charge": -0.93, "hydrogen_bonds_accepted": 0, "angle_from_the_leaving_atom": 96}, {"atoms": "Si2–O3", "group": "OH", "length_ang": 1.635, "bond_order": 0.8, "charge": -0.92, "hydrogen_bonds_accepted": 0, "angle_from_the_leaving_atom": 111}, {"atoms": "Si2–Si4", "group": "SiH₃", "length_ang": 2.347, "bond_order": 0.94, "charge": 0.36, "angle_from_the_leaving_atom": 117}, {"atoms": "Si2–Cl7", "group": "Cl(Cl)(Si)", "length_ang": 2.945, "bond_order": 0.11, "charge": 0.02, "hydrogen_bonds_accepted": 0, "angle_from_the_leaving_atom": 60}], "other_changing_bonds": [{"atoms": "Si5–Cl7", "length_ang": 2.778, "bond_order": 0.19}, {"atoms": "Cl6–Cl7", "length_ang": 2.181, "bond_order": 0.76}]}, {"point": "the products' complex", "molecules": "Si₃H₇O₂Cl + Cl⁻ + H₃O⁺ + 2 H₂O", "free_energy_at_25_C_kJ_per_mol": {"ωB97M-V": -408.7, "PBE0-D3(BJ)": -395.3, "r²SCAN-D4": -401.1, "LC-ωPBE-D3(BJ)": -410.6, "CCSD(T)": -401.7, "ωB97M-V in C-PCM": -408.9}, "energy_without_thermal_terms_by_ωB97M-V_kJ_per_mol": -480.2, "centre": "Si2", "centre's_charge": 1.34, "centre's_neighbours": [{"atoms": "Si2–Si5", "group": "SiH₃(O), which leaves", "length_ang": 3.18, "bond_order": 0, "charge": 1.03}, {"atoms": "Si2–O1", "group": "O(Si)", "length_ang": 1.618, "bond_order": 0.76, "charge": -1.0, "hydrogen_bonds_accepted": 0}, {"atoms": "Si2–O3", "group": "OH", "length_ang": 1.642, "bond_order": 0.74, "charge": -0.88, "hydrogen_bonds_accepted": 1}, {"atoms": "Si2–Si4", "group": "SiH₃", "length_ang": 2.336, "bond_order": 0.92, "charge": 0.37}, {"atoms": "Si2–Cl6", "group": "Cl", "length_ang": 2.101, "bond_order": 0.81, "charge": -0.39, "hydrogen_bonds_accepted": 0}]}], "barrier": {"at_25_C_kJ_per_mol": {"ωB97M-V": 68.9, "PBE0-D3(BJ)": 48.0, "r²SCAN-D4": 36.6, "LC-ωPBE-D3(BJ)": 79.5, "CCSD(T)": 70.3, "ωB97M-V in C-PCM": 72.0}, "range_over_the_methods_kJ_per_mol": 42.9, "that_range_as_percent_of_ωB97M-V's_barrier": 62, "by_ωB97M-V_it_runs": "from the separate reactants to saddle 1", "its_parts_by_ωB97M-V_kJ_per_mol": {"energy_in_a_vacuum": 9.1, "the_continuum": -1.9, "zero_point_energy": 7.1, "thermal_enthalpy": -1.0, "minus_T_times_entropy": 55.6}, "the_same_rise_by_the_structures'_B3LYP-D4_kJ_per_mol": 50.3}, "rates": [{"celsius": 25, "barrier_by_ωB97M-V_kJ_per_mol": 68.9, "log10_of_the_rate_per_second_with_1_mol_per_L_of_etchant": {"ωB97M-V": 0.7, "PBE0-D3(BJ)": 4.4, "r²SCAN-D4": 6.4, "LC-ωPBE-D3(BJ)": -1.1, "CCSD(T)": 0.5, "ωB97M-V in C-PCM": 0.2}, "log10_of_the_dilute_rate_constant_from_the_separate_reactants_by_ωB97M-V_L_per_mol_s": 0.7}, {"celsius": 80, "barrier_by_ωB97M-V_kJ_per_mol": 79.6, "log10_of_the_rate_per_second_with_1_mol_per_L_of_etchant": {"ωB97M-V": 1.1, "PBE0-D3(BJ)": 4.2, "r²SCAN-D4": 5.9, "LC-ωPBE-D3(BJ)": -0.5, "CCSD(T)": 0.9, "ωB97M-V in C-PCM": 0.6}}], "net_reaction": {"about": "That bond's reaction with the neutral reagent, between separate molecules in the continuum with no explicit water, each at 1 mol/L but for water, which is pure. The path's own products may differ from these, as by taking up water. Against eight measured equilibria, ωB97M-V's net reactions are 28 kJ/mol (109%) too favourable for the four in which HF replaces a borate's OH, and 6 (47%) off on average for the rest.", "smiles": "ClCl + O[Si](O)([SiH3])[SiH3] >> O[Si](O)([SiH3])Cl + [SiH3]Cl", "free_energy_at_25_C_kJ_per_mol": {"ωB97M-V": -395.7, "PBE0-D3(BJ)": -378.1, "r²SCAN-D4": -390.3, "LC-ωPBE-D3(BJ)": -391.1, "CCSD(T)": -393.2, "ωB97M-V in C-PCM": -393.9}, "energy_without_thermal_terms_by_ωB97M-V_kJ_per_mol": -395.8}, "starts_in_the_search": 8137, "series": ["Si–SiH₃, with OH or SiH₃ on the centre, in which what changes is the number of SiH₃ groups on the centre", "Si(SiH₃)–SiH₃, with H or OH on the centre, in which what changes is the number of OH groups on the centre", "Si(SiH₃)–SiH₃, with OH or F on the centre, in which what changes is the number of F groups on the centre", "M(OH)₂ with two M′H₃ groups, one of which leaves, in which what changes is the elements M and M′", "Si(SiH₃)(OH)₂–SiH₃ with each etchant"], "structures_ang": {"the separate cluster": ["O -1.272 -1.494 0.429", "Si -0.250 -0.180 0.429", "O -0.117 0.490 1.946", "Si -1.259 1.321 -1.077", "Si 1.951 -0.820 -0.104", "H -1.014 -2.288 0.924", "H -0.899 0.903 2.347", "H -2.605 1.724 -0.587", "H -0.422 2.542 -1.217", "H -1.409 0.693 -2.417", "H 2.867 0.349 -0.034", "H 1.998 -1.378 -1.482", "H 2.433 -1.861 0.844"], "the reactants' complex": ["O -1.802 -0.639 -1.011", "Si -0.354 -1.202 -0.453", "O 0.919 -0.580 -1.329", "Si -0.320 -3.519 -0.847", "Si -0.082 -0.637 1.828", "Cl 3.113 -1.378 -0.324", "Cl 4.880 -2.015 0.534", "O -2.682 1.680 -0.008", "O 1.406 2.021 -1.231", "O -0.393 3.144 0.543", "H -2.143 0.232 -0.665", "H 1.100 0.406 -1.281", "H -0.454 -3.809 -2.301", "H 0.949 -4.123 -0.363", "H -1.449 -4.173 -0.133", "H 0.895 -1.553 2.477", "H -1.372 -0.752 2.561", "H 0.421 0.754 1.991", "H -1.904 2.257 0.177", "H -3.222 2.177 -0.642", "H 2.299 2.188 -0.892", "H -0.479 4.110 0.497", "H 0.800 2.457 -0.585", "H -0.123 2.957 1.457"], "saddle 1": ["O 0.360 2.117 -0.198", "Si -0.780 0.985 0.114", "O -0.510 0.190 1.518", "Si -2.831 2.125 0.071", "Si -0.225 -0.487 -1.868", "Cl -4.609 -1.999 -0.268", "Cl -2.622 -1.184 -0.647", "O 2.913 1.510 0.113", "O 0.717 -2.200 1.426", "O 3.113 -1.194 0.391", "H 1.334 1.895 -0.083", "H 3.273 1.893 0.928", "H -3.345 2.151 -1.321", "H -2.630 3.524 0.534", "H -3.823 1.460 0.951", "H -0.298 -1.959 -2.010", "H -0.788 0.179 -3.067", "H 1.219 -0.152 -1.741", "H -0.080 -0.705 1.527", "H 2.991 0.527 0.230", "H 0.840 -2.634 2.286", "H 0.248 -2.851 0.878", "H 3.262 -1.598 -0.477", "H 2.273 -1.592 0.715"], "the products' complex": ["O -1.466 -1.501 0.372", "Si -1.347 -0.382 -0.790", "O 0.254 -0.215 -1.115", "Si -2.662 -0.905 -2.648", "Si -1.218 -2.058 1.910", "Cl -2.029 1.438 0.008", "Cl 1.253 1.859 -3.011", "O 2.074 0.239 0.726", "O 0.897 1.053 2.864", "O 3.066 2.217 -0.518", "H 1.598 0.557 1.577", "H 0.560 0.465 -1.797", "H -2.225 -2.206 -3.216", "H -4.081 -0.994 -2.220", "H -2.510 0.165 -3.664", "H -1.715 -1.058 2.882", "H -1.966 -3.326 2.049", "H 0.230 -2.291 2.119", "H 3.996 2.096 -0.769", "H 1.361 -0.036 0.070", "H 2.538 1.054 0.278", "H -0.032 1.285 2.705", "H 0.871 0.373 3.556", "H 2.554 2.172 -1.369"]}, "run_times": ["search by a learned potential (OrbMol-v2) plus a model of solvation (24 atoms): 458 s on 32 vCPUs (AMD EPYC).", "convergence of saddles, with the descents to their ends, by B3LYP-D4 in C-PCM water, in PySCF (24 atoms): 992 s on 8 vCPUs (AMD EPYC).", "relaxation of the lowest candidates by B3LYP-D4 in C-PCM water, in PySCF, 2 runs (24 atoms): 559 to 768 s each on 8 vCPUs (AMD EPYC, Intel Xeon).", "vibrations by B3LYP-D4 in C-PCM water, in PySCF, 3 runs (24 atoms): 698 to 849 s each on 16 vCPUs (AMD EPYC).", "search by a learned potential (OrbMol-v2) plus a model of solvation, 2 runs (11 to 13 atoms): 25 to 191 s each on 16 vCPUs (AMD EPYC, Intel Xeon).", "relaxation of the lowest candidates by B3LYP-D4 in C-PCM water, in PySCF, 5 runs (2 to 13 atoms): 12 to 129 s each on 4 vCPUs (AMD EPYC).", "vibrations by B3LYP-D4 in C-PCM water, in PySCF, 5 runs (2 to 13 atoms): 7 to 368 s each on 4 vCPUs (AMD EPYC).", "search by a learned potential (OrbMol-v2) plus a model of solvation, 3 runs (2 to 10 atoms): 12 to 35 s each on 4 vCPUs (AMD EPYC).", "def2-TZVPD single points in PySCF, in four functionals in SMD water, and in ωB97M-V also in C-PCM and a vacuum, 8 runs (2 to 24 atoms): 25 to 1,021 s each on 4 vCPUs (AMD EPYC, Intel Xeon)."]}